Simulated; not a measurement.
{"formula": "Ga2SiSe", "space_group": "I-42d", "property": "Seebeck coefficient against doping and temperature", "of": {"carriers": "holes"}, "method": {"name": "Boltzmann equation at a constant relaxation time, on HSE06's bands with spin–orbit coupling, as our own script fitted them to its levels and r²SCAN's", "program": "The DFT code and BoltzTraP2 26.3.1", "known_error": "In our only tests with gaps over 1 eV in r²SCAN, on three oxides and TiCoSb, whose gaps reach 2.2 eV, it fell short of all 14 measured coefficients, typically by a third."}, "notes": ["BoltzTraP2 interpolated the bands from 397 k-points that symmetry leaves distinct, and misses further points near the edges by about 1 meV.", "Each mass is that of one parabolic band with as many holes and the same conductivity or Seebeck coefficient.", "The values without an axis are for grains of all orientations side by side.", "While one sign of carrier conducts, the coefficient depends on how the relaxation time changes with energy, and not on its length. The second set of values has scattering in proportion to the density of states, which in doped crystals missed measurements by more, nearly always falling short, and sometimes had the wrong sign.", "The highest power factor is sought among the dopings of 10¹⁷ to 10²¹ per cm³ that give the coefficient the carriers' own sign, and leave the Fermi level within 0.5 eV of the gap.", "Doping only moves the Fermi level in the static crystal's bands, which is crude at 10²¹ per cm³. Phonon drag and polarons are left out, and whether the crystal can be so doped or so heated isn't calculated.", "The remaining notes are on the crystal's structure and ground state.", "The gap in r²SCAN is typically 20 to 30% too narrow, by our tests."], "caution": "Some of these results are doubtful; see the notes after them.", "values": {"net_doping_per_cm3": [1e+18, 1e+19, 1e+20, 1e+21], "seebeck_coefficient_microvolt_per_K": {"300 K": [510, 322, 165, 57], "600 K": [642, 445, 257, 104], "900 K": [706, 508, 314, 140]}, "seebeck_coefficient_with_scattering_by_density_of_states_microvolt_per_K": {"300 K": [354, 180, 85, 31], "600 K": [520, 327, 164, 61], "900 K": [607, 410, 226, 86]}, "seebeck_coefficient_by_axis_microvolt_per_K": {"a": {"300 K": [508, 321, 165, 56], "600 K": [641, 444, 256, 102], "900 K": [703, 506, 311, 136]}, "c": {"300 K": [514, 324, 164, 60], "600 K": [645, 448, 260, 110], "900 K": [712, 514, 320, 148]}}, "conductivity_over_relaxation_time_1e18_per_ohm_m_s": {"300 K": [0.051, 0.5, 5.0, 46], "600 K": [0.049, 0.48, 4.8, 45], "900 K": [0.046, 0.46, 4.6, 43]}, "conductivity_over_relaxation_time_by_axis_1e18_per_ohm_m_s": {"a": {"300 K": [0.054, 0.53, 5.2, 48], "600 K": [0.051, 0.51, 5.0, 46], "900 K": [0.048, 0.48, 4.8, 44]}, "c": {"300 K": [0.046, 0.45, 4.5, 42], "600 K": [0.044, 0.44, 4.4, 42], "900 K": [0.043, 0.43, 4.2, 41]}}, "undoped_seebeck_coefficient_microvolt_per_K": {"900 K": -364}, "undoped_seebeck_coefficient_with_scattering_by_density_of_states_microvolt_per_K": {"900 K": -552}, "undoped_seebeck_coefficient_by_axis_microvolt_per_K": {"a": {"900 K": -334}, "c": {"900 K": -424}}, "undoped_conductivity_over_relaxation_time_1e18_per_ohm_m_s": {"900 K": 0.00035}, "undoped_conductivity_over_relaxation_time_by_axis_1e18_per_ohm_m_s": {"a": {"900 K": 0.00035}, "c": {"900 K": 0.00035}}, "undoped_carriers_of_each_sign_per_cm3": {"900 K": 2600000000000000.0}, "fermi_level_below_the_valence_band_top_eV": {"300 K": [-0.07, 0.0, 0.08, 0.25], "600 K": [-0.22, -0.1, 0.03, 0.23], "900 K": [-0.4, -0.22, -0.03, 0.21]}, "conductivity_mass_in_electron_masses": {"300 K": [0.55, 0.56, 0.57, 0.62], "600 K": [0.58, 0.58, 0.59, 0.63], "900 K": [0.61, 0.61, 0.61, 0.66]}, "seebeck_mass_in_electron_masses": {"300 K": [1.1, 1.2, 1.5, 1.9], "600 K": [1.6, 1.6, 1.7, 1.9], "900 K": [1.7, 1.7, 1.8, 1.8]}, "highest_power_factor_over_relaxation_time_1e10_W_per_m_K2_s": {"300 K": 16, "600 K": 49, "900 K": 84}, "doping_at_that_power_factor_per_cm3": {"300 K": 3e+20, "600 K": 8e+20, "900 K": 9e+20}, "seebeck_coefficient_at_that_power_factor_microvolt_per_K": {"300 K": 101, "600 K": 119, "900 K": 145}, "gap_of_these_bands_eV": 1.69}, "structure": {"cell": {"a": 5.679, "c": 11.481}, "sites": [["Ga", "8d", 0.2233, 0.25, 0.125], ["Si", "4a", 0, 0, 0], ["Se", "4b", 0, 0, 0.5]], "relaxed_in": "r²SCAN", "starting_structure": "a calculated one from the Alexandria database"}, "ground_state": {"method": "r²SCAN", "program": "dft", "energy_above_hull_meV_per_atom": 37, "magnetic_order": "none"}, "notes_on_the_results": {"notes": ["The bands are r²SCAN's, corrected by a fit to HSE06's own levels at 53 k-points. Near the edges the fit misses a point that is left out of it by about 3 meV, on average.", "The bands have a gap of 1.69 eV, against a gap of 1.31 eV in r²SCAN with spin–orbit coupling.", "Within 0.3 eV of their top, the valence bands have maxima at Γ (one valley), at Γ (one valley, 0.04 eV lower) and at Γ (one valley, 0.23 eV lower).", "The undoped values hang on the gap, and the coefficient above all on the assumption that electrons and holes have the same relaxation time. At 900 K they hold only for a perfect crystal, since a real one's defects can outnumber so few carriers. At 900 K the coefficient can be tens of μV/K off, since the sums count no state over 18 kT from the Fermi level. At 300 and 600 K the gap is too wide for the sums to give them."]}, "run_times": {"this_property": ["r²SCAN+SOC single point with band energies, 6 runs (8 atoms, 75 k-points): from 10 s (bands at 27 k-points) to 32 s (bands at 126 k-points) on 16 vCPUs (AMD EPYC), summing to 1.9 min.", "r²SCAN+SOC single point with band energies, 2 runs (8 atoms, 75 k-points): 22 s (bands at 5 k-points) and 22 s (bands at 3 k-points) on 4 vCPUs (AMD EPYC).", "Gaussian-process model of a hybrid's correction to the bands, 3 runs: 2 to 3 s each on 4 vCPUs (Intel Xeon), summing to 7 s.", "HSE06+SOC single point with band energies, 2 runs (8 atoms, 16 k-points, light settings): 96 s (bands at 20 k-points) and 2.1 min (bands at 28 k-points) on 16 vCPUs (AMD EPYC).", "BoltzTraP2, band interpolation and Boltzmann transport (8 atoms, 20 bands, 397 irreducible k-points): 13 s on 4 vCPUs (Intel Xeon).", "BoltzTraP2, band interpolation and search for valleys (8 atoms, 20 bands, 397 irreducible k-points): 13 s on 4 vCPUs (Intel Xeon).", "Together these used 95 vCPU-minutes."]}}